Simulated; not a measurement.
{"title": "Diffusion of Cd through ZrN, by N vacancies", "series": ["Cd in conducting nitrides, on a non-metal's site", "Guests in ZrN, on the N site"], "method": "Plane-wave PAW DFT in our DFT code, in a neutral periodic cell of the ideal crystal, of fixed size, at 0 K, with no zero-point energy or spin–orbit coupling. The learned potentials PET-MAD-S 1.6 and PET-OMat-S 1.0 proposed starting structures, and give none of the values. r²SCAN relaxed them with quicker settings: a 2×2×2 k-mesh, a smearing of 0.2 eV, coarser grids, larger cores for a host's late metals, and plane waves that fade out around 390 eV. r²SCAN's energies are single points at those structures, on a 6×6×6 mesh (interpolated from a coarser one) with that cutoff at 510 eV and a search for lower electronic and magnetic states, and are extrapolated from a smearing of 0.1 eV to none. PBEsol, RPBE and optB86b-vdW gave single points on the coarse mesh, with spin only where r²SCAN has moments and with those structures stretched to each one's own lattice, and take r²SCAN's correction for the mesh.", "search": "As the barrier was high, each potential led a search of its own. In the one that is kept, the potential found 5 forms and tried 62 paths between them. Over both, r²SCAN made 12 relaxations, screened the saddles that could matter by single points, and made 11 climbing-image elastic bands, from bent starts. No saddle's vibrations were calculated. The search allows one vacancy, within 5.9 Å of the guest, and at most one host atom on a wrong site, so it leaves out clusters of vacancies. This is diffusion through the perfect lattice, while in a real film grain boundaries are often much faster.", "definitions": "The migration barrier is the highest saddle of the lowest path found on which the guest can travel without end, over the defect's lowest form. The pair has to travel as a whole, so the vacancy must also get round the guest, or leave it and come back. A binding energy is positive where the two attract. The activation energies are the highest saddle over the lone guest on its site, with and without the cost of making the vacancy, and hold at low temperature while few guests are paired. But where a vacancy costs less than the binding energy, most guests on these sites are paired in equilibrium, so the one with equilibrium vacancies counts from the pair, and equals the migration barrier. Clusters aren't allowed for. A guest that prefers another sort of site has to pay that difference too. A removed host atom goes to a reservoir at either of two limits. Each is where the host meets that pure element (hexagonal close-packed Zr; N₂ gas) or, if that comes first, where the other element's vacancies cost nothing. Each method has its own limits, which are named as in r²SCAN. These are outer bounds, which ignore antisites, the host's other compounds and any that the guest would form. A relaxation volume is by how much the defect would swell a free crystal, and directions are on the conventional cell's three axes.", "known_errors": "Against measurements, the main method's activation energies with equilibrium vacancies, taken at a pure element's chemical potential or midway between the two and not at these records' narrower limits, were 51% off on average (2.25 eV, and at worst 101% too high, for Mo in MoSi₂) for 10 cases in TiC, ZrC, NbC, NiAl, MoSi₂, TiSi₂, CoSi₂ and TiN, and 9 were too high. That misses our mark for the values. The other functionals erred alike. The cell's size and the search's limits explain a part. The rest, which wasn't tested, is probably that real samples are off stoichiometry, and diffuse by clusters of defects or along boundaries. So diffusion in a real film may be many decades faster. The barrier wasn't checked apart from the other terms. In tests, a final mesh 1.6 times as dense moved 9 barriers by 0.01 eV on average (0.4% of their size, and 0.03 eV at most), and 21 vacancies' formation energies by 0.03 eV on average (1.4% of their size, and 0.13 eV at most). Cells of twice the size moved 14 barriers by 0.09 eV on average (3.0% of their size, and 0.39 eV at most), and 12 vacancies' formation energies by 0.07 eV on average (2.3% of their size, and 0.29 eV at most). VASP in our DFT code's place moved 7 barriers by 0.01 eV on average (0.3% of their size, and 0.02 eV at most), and 4 vacancies' formation energies by 0.01 eV on average (0.3% of their size, and 0.02 eV at most). The search can miss a lower path or form. Of 53 routes that a test searched again, twice as hard and with other potentials, 4 ended with a saddle or a resting form over 0.1 eV lower, and 2 with one that much higher, by up to 23% of the barrier. Binding energies are less sure in proportion. The denser mesh moved 7 of them by 0.03 eV on average (9% of their size, and 0.06 eV at most), and the larger cells moved 10 by 0.04 eV (10%, and 0.14 eV at most).", "host": {"name": "ZrN", "structure": "rock salt", "space_group": "Fm-3m (225)", "r²SCAN lattice constants, Å": [4.586, 4.586, 4.586], "r²SCAN bulk modulus, GPa": 262, "supercell": "128 sites, at least 12.97 Å from their images", "formation energy, eV per atom": {"r²SCAN": -1.94, "PBEsol": -1.94, "RPBE": -1.54, "optB86b-vdW": -1.95}, "r²SCAN mean Bader charges, e": {"Zr": 1.98, "N": -1.98}, "r²SCAN chemical potentials, in eV from the pure elements'": {"Zr-rich (where N vacancies cost nothing)": {"Zr": -0.4, "N": -3.48}, "N-rich (where Zr vacancies cost nothing)": {"Zr": -2.62, "N": -1.26}}}, "values": {"migration barrier, eV": {"r²SCAN": 3.17, "PBEsol": 3.16, "RPBE": 2.88, "optB86b-vdW": 3.19}, "vacancy's formation energy, eV": {"against pure N": {"r²SCAN": 3.48, "PBEsol": 3.4, "RPBE": 2.63, "optB86b-vdW": 3.5}, "Zr-rich (where N vacancies cost nothing)": {"r²SCAN": 0.0, "PBEsol": 0.0, "RPBE": 0.0, "optB86b-vdW": 0.0}, "N-rich (where Zr vacancies cost nothing)": {"r²SCAN": 2.22, "PBEsol": 2.97, "RPBE": 1.97, "optB86b-vdW": 2.82}}, "activation energy with equilibrium vacancies, eV": {"Zr-rich (where N vacancies cost nothing)": {"r²SCAN": 3.17, "PBEsol": 3.16, "RPBE": 2.88, "optB86b-vdW": 3.19}, "N-rich (where Zr vacancies cost nothing)": {"r²SCAN": 5.22, "PBEsol": 6.02, "RPBE": 4.74, "optB86b-vdW": 5.87}}, "binding energy of the lowest pair, eV": {"r²SCAN": 0.17, "PBEsol": 0.11, "RPBE": 0.12, "optB86b-vdW": 0.14}, "activation energy at a fixed concentration of vacancies, eV": {"r²SCAN": 3.0, "PBEsol": 3.05, "RPBE": 2.77, "optB86b-vdW": 3.05}, "r²SCAN binding energy of a pair 5.62 Å apart, partly with the quicker settings, eV": 0.04, "the path's highest hop that moves the guest": {"in which": "the guest moves 3.01 Å", "its top over the lowest pair, eV": {"r²SCAN": 2.38, "PBEsol": 2.42, "RPBE": 2.24, "optB86b-vdW": 2.43}}, "directions": "That barrier is for travel in all three dimensions.", "agreement": "r²SCAN, PBEsol, RPBE and optB86b-vdW put the migration barrier from 2.88 to 3.19 eV, a spread of 10% of r²SCAN's value."}, "rates": {"about": "Each is log₁₀ of a rate in s⁻¹, as ν exp(−E/kT) with that functional's energy. ν is 17 THz, the frequency in a sine-shaped well of the limiting hop's r²SCAN height, length and mass. That leaves out the entropy and the number of equivalent hops, which can add two or more decades, and an error of 0.1 eV is 0.75 decades at 400 °C.", "one pair's passages over the highest saddle": {"100 °C": {"r²SCAN": -29.6, "PBEsol": -29.5, "RPBE": -25.7, "optB86b-vdW": -29.8}, "400 °C": {"r²SCAN": -10.5, "PBEsol": -10.5, "RPBE": -8.4, "optB86b-vdW": -10.6}, "800 °C": {"r²SCAN": -1.7, "PBEsol": -1.6, "RPBE": -0.3, "optB86b-vdW": -1.7}}}, "the lowest form, in r²SCAN": {"form": "The guest is on a site of N, 0.04 Å from its centre. Empty site: N (4.5 Å from the guest).", "guest's nearest atoms' distances, Å": {"Zr": [2.53, 2.54, 2.54, 2.54, 2.54, 2.56], "N": [3.27, 3.27, 3.27, 3.27, 3.28]}, "guest's Bader charge, e": -1.26, "guest's Bader volume, Å³": 20.3, "guest's moment, μB": 0.0, "relaxation volume, Å³": 18.5, "atoms around the guest (x y z from it, Å)": "Zr 2.53 0.01 0.00; Zr -0.04 -2.54 0.00; Zr -0.04 0.00 -2.54; Zr -0.04 0.00 2.54; Zr -0.04 2.54 0.00; Zr -2.56 0.00 0.00; N 2.29 -2.33 0.00; N 2.29 0.00 -2.33; N 2.29 0.00 2.33; N 2.29 2.33 0.00; N -0.03 -2.32 -2.32; N -0.04 -2.33 2.33; N -0.04 2.33 -2.33; N -0.04 2.33 2.33; N -2.36 0.01 -2.33; N -2.36 -2.33 0.01; N -2.36 0.00 2.33; N -2.36 2.33 0.00"}, "the highest saddle, in r²SCAN": {"on a hop in which": "an atom of N moves 1.95 Å", "that atom's nearest atoms' distances, Å": {"Zr": [2.02, 2.04, 2.13], "Cd": [2.15], "N": [2.58]}, "guest's nearest atoms' distances, Å": {"N": [2.15], "Zr": [2.54, 2.54, 2.54, 2.56, 2.59, 2.59]}, "guest's Bader charge, e": -0.9, "guest's Bader volume, Å³": 18.8, "guest's moment, μB": 0.0, "relaxation volume, Å³": 25.5, "atoms around the guest (x y z from it, Å)": "N -1.48 -0.75 1.36; Zr 0.04 -0.02 -2.54; Zr 0.03 -2.54 0.09; Zr 0.05 2.54 -0.02; Zr 2.56 -0.03 0.01; Zr 0.11 -0.05 2.59; Zr -2.59 0.04 -0.14; N 0.03 2.28 2.32; N -2.30 2.30 -0.03; N 0.03 2.31 -2.32; N 2.35 2.30 0.01; N 2.35 -0.02 -2.30; N 0.04 -2.35 -2.32; N -2.31 0.02 -2.38; N 2.34 -2.36 0.02; N 2.37 -0.02 2.35; N 0.14 -2.45 2.43"}, "path": {"about": "Energies here are r²SCAN's with the quicker settings, over form A, which is the lowest with the final ones. These hops can be repeated without end, and each round advances the guest by 1.62 Å along [1 -1 0] on average.", "forms": {"A": {"energy, eV": 0.0, "form": "The guest is on a site of N, 0.04 Å from its centre. Empty site: N (4.5 Å from the guest)."}, "B": {"energy, eV": 0.01, "form": "The guest is on a site of N, 0.12 Å from its centre. Empty site: N (3.1 Å from the guest)."}, "C": {"energy, eV": 2.96, "form": "The guest is on a site of N, 0.09 Å from its centre. Empty or shared sites: N (3.3 Å from the guest), N (3.3 Å from the guest). An atom of N (2.1 Å from the guest) lies off the sites, 2.02 Å from an atom of Zr."}}, "hops": [{"from": "B", "to": "C", "in which": "an atom of N moves 1.95 Å", "top, eV": 3.16}, {"from": "C", "to": "B", "in which": "an atom of N moves 1.95 Å", "top, eV": 3.16}, {"from": "B", "to": "B", "in which": "the guest moves 3.01 Å", "top, eV": 2.41}]}, "run_times": ["r²SCAN relaxation of the perfect supercell, in our DFT code (128 atoms): 57 s on 16 vCPUs (AMD EPYC).", "r²SCAN single points at the full cutoff, on the fine mesh with a search for lower electronic states, and on the coarse mesh, in our DFT code, 2 runs (127 to 128 atoms): 750 to 1,172 s each on 16 vCPUs (AMD EPYC, Intel Xeon).", "single points in PBEsol, RPBE, optB86b-vdW, in our DFT code, 2 runs (127 to 128 atoms): 121 to 138 s each on 8 vCPUs (AMD EPYC).", "relaxations of a reference crystal or molecule in each functional, in our DFT code, 8 runs (2 atoms): 6 to 19 s each on 8 vCPUs (AMD EPYC).", "a search for forms and paths with the learned potential PET-OMat-S 1.0, which only proposes structures (127 atoms): 628 s on 8 vCPUs (AMD EPYC).", "a stretch of the search for the lowest path, which is many r²SCAN relaxations and elastic bands, in our DFT code, 2 runs (127 atoms): 93 to 107 s each on one H100.", "a search for forms and paths with the learned potential PET-MAD-S 1.6, which only proposes structures (127 atoms): 1,345 s on 8 vCPUs (AMD EPYC).", "r²SCAN single points at the full cutoff, on the fine mesh with a search for lower electronic states, and on the coarse mesh, in our DFT code, 5 runs (127 to 128 atoms): 34 to 41 s each on one H100.", "single points in PBEsol, RPBE, optB86b-vdW, in our DFT code, 2 runs (127 to 128 atoms): 16 to 33 s each on one H100.", "a search for single sites' forms with the learned potential PET-OMat-S 1.0, which only proposes structures, 2 runs (127 to 128 atoms): 121 to 353 s each on 4 vCPUs (AMD EPYC).", "r²SCAN relaxations of one site, in our DFT code, 2 runs (127 to 128 atoms): 57 to 123 s each on 8 vCPUs (AMD EPYC, AMD EPYC 9755)."]}